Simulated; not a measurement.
{"material": "amorphous Si₉₀Y₁₀ oxynitride with 63% N", "nominal_atomic_percent": {"N": 37.63, "O": 22.1, "Si": 36.25, "Y": 4.03}, "how_its_cells_were_made": "The learned potential PET-MAD-S 1.6 cooled 6 melts of about 101 atoms (starting temperature 3500 to 4200 K) at 77 to 93 K/ps, with its pressure corrected to DFT's, to 45% of their starting temperature, and then to 300 K in a few ps. VASP, in r²SCAN+rVV10 without spin, then relaxed each glass's atoms and volume at 0 K. Springs kept the hot anions from pairing. So fast a quench leaves more disorder than a real glass has, and the composition may really crystallise or unmix.", "cell": "Number 5 of 6. One cell's values scatter about the glass's.", "atoms_in_the_cell": {"N": 38, "O": 21, "Si": 36, "Y": 4}, "structure": {"method": "A learned potential's quench, last relaxed in r²SCAN+rVV10 by our DFT code.", "cubic_cell_side_angstrom": 10.562, "positions_angstrom": {"N": [[0.09, 4.12, 9.05], [8.52, 1.71, 4.75], [8.55, 0.48, 0.21], [6.65, 9.26, 6.53], [7.34, 4.92, 2.49], [4.67, 4.69, 3.54], [6.68, 6.12, 7.27], [0.75, 8.19, 2.51], [2.42, 3.21, 4.11], [6.31, 2.34, 3.09], [9.53, 4.37, 4.23], [5.31, 0.07, 1.5], [6.38, 1.94, 0.14], [4.51, 5.77, 0.83], [8.87, 7.77, 7.13], [4.96, 6.87, 5.46], [8.55, 5.96, 9.54], [0.49, 1.94, 0.21], [3.44, 3.5, 6.84], [9.28, 5.27, 6.83], [9.15, 6.69, 2.72], [1.9, 7.04, 0.36], [4.29, 8.4, 10.51], [3.26, 6.94, 2.9], [3.92, 10.0, 6.39], [5.13, 0.58, 8.4], [0.19, 6.92, 5.05], [2.58, 8.95, 4.54], [5.18, 3.51, 8.96], [3.71, 6.0, 8.49], [7.53, 8.75, 9.35], [6.92, 4.23, 5.16], [3.85, 0.87, 3.88], [7.12, 7.08, 4.41], [9.03, 10.35, 8.09], [6.94, 7.41, 1.23], [0.87, 4.31, 6.23], [9.61, 8.31, 0.06]], "O": [[2.18, 8.39, 8.62], [0.86, 9.86, 0.47], [2.99, 0.57, 0.18], [1.47, 1.08, 2.55], [9.46, 8.92, 4.57], [2.34, 4.65, 1.86], [0.59, 9.2, 6.56], [8.6, 3.27, 10.32], [2.75, 5.65, 5.2], [6.07, 6.54, 9.63], [2.99, 9.46, 1.99], [7.58, 0.19, 2.48], [4.84, 8.22, 7.97], [4.0, 2.61, 1.92], [8.94, 2.35, 2.12], [9.94, 4.79, 1.2], [9.21, 2.84, 6.79], [5.35, 9.29, 4.16], [1.59, 1.11, 5.4], [0.96, 1.81, 8.04], [2.61, 3.34, 9.4]], "Si": [[0.61, 8.26, 0.78], [6.48, 5.86, 5.59], [8.96, 9.77, 9.72], [6.11, 8.28, 5.14], [4.91, 1.39, 2.62], [8.11, 7.49, 10.4], [5.31, 6.67, 8.18], [3.96, 9.88, 0.78], [2.43, 4.07, 5.63], [5.22, 9.76, 7.42], [9.14, 4.94, 2.65], [1.51, 0.7, 0.95], [8.48, 3.31, 5.29], [2.37, 8.39, 3.03], [10.14, 7.73, 3.59], [7.91, 1.58, 3.21], [3.33, 3.8, 2.81], [5.38, 7.16, 0.45], [3.71, 4.17, 8.39], [10.26, 3.99, 7.41], [7.94, 9.1, 7.68], [6.25, 3.99, 3.57], [3.98, 6.15, 4.22], [6.93, 0.54, 0.96], [9.32, 1.97, 0.55], [7.45, 6.71, 2.74], [2.98, 7.45, 9.61], [10.32, 5.34, 5.41], [3.92, 9.94, 4.7], [9.49, 4.66, 10.19], [10.04, 8.21, 5.99], [1.09, 2.76, 9.38], [2.23, 1.52, 3.96], [2.96, 6.1, 1.43], [8.35, 6.27, 7.77], [5.59, 1.91, 9.26]], "Y": [[2.58, 7.95, 6.56], [10.13, 0.74, 6.35], [3.01, 1.31, 7.29], [6.21, 4.23, 0.27]]}}, "density": {"method": "The volume that VASP's r²SCAN+rVV10 gave after the learned potential's quench.", "known_error": "It was 4% from the measured density (root mean square) in 45 oxide glasses and dense films.", "g_per_cm3": 3.15}, "thermal_conductivity": {"method": "Calculated by the harmonic theory of Allen and Feldman, in r²SCAN+rVV10 without spin, by our plane-wave PAW DFT code. That relaxed the cell's atoms again at its volume, to 0.003 eV/Å, and found its force constants by perturbation theory, at 500 eV and Γ. They were interpolated to 4×4×4 wavevectors, with the long-ranged forces of the Born charges. A mode's diffusivity sums its couplings to the others by the heat flux, and we gave that sum's delta function a Gaussian's standard deviation of 1.7 meV, which is four spacings of the lower half of the modes. The modes have Bose–Einstein statistics, and the structure is frozen at every temperature. Anharmonicity, the long free paths of sound waves, any electrons' heat and a film's interfaces are left out.", "known_error": "It usually reads low, and it failed its check on films. For about 55 bulk oxide glasses at room temperature, it gave a median 0.8 of the measured value, and 0.65 to 1.1 for eight in ten. About a quarter of those were measured as diffusivities, which we multiplied by our own heat capacities. For 19 oxide and nitride films the median was 0.8 too, but that range was 0.5 to 1.6, and it predicted the changes between one laboratory's films no better than assuming none. In–Zn and In–Ga–Zn oxides read 0.45 to 0.75, and no oxide of Hf or Zr could be checked. Other temperatures are nearly unchecked, and the cold values can be much lower still, as Si₃N₄'s was at 100 K.", "at_300_k_w_per_m_k": 1.04, "along_x_y_and_z_at_300_k_w_per_m_k": [0.986, 1.02, 1.1], "by_temperature_w_per_m_k": {"100 K": 0.397, "150 K": 0.624, "200 K": 0.8, "250 K": 0.935, "300 K": 1.04, "400 K": 1.18, "500 K": 1.27, "600 K": 1.32}}, "dielectric_response": {"method": "Perturbation theory in r²SCAN+rVV10 by our DFT code, on a shifted 2×2×2 mesh, with the ions' part from the harmonic modes at Γ. One soft mode can dominate that part in a cell.", "known_error": "These weren't themselves checked against measurements. In 356 oxide cells both constants were a median 2% above those of a method in VASP, whose static constant erred by about 25% against measured oxides. That one was 1.6 to 1.8 times too high for five of nine films with much La or Zr, and only 0.4 to 0.6 of the four highest measured constants, those of Nb₂O₅, SrTa₂O₆, LaLuO₃ and a bismuth borate.", "electronic_dielectric_constant": 3.62, "static_dielectric_constant": 8.63, "mean_born_charges_e": {"N": -2.34, "O": -1.98, "Si": 3.21, "Y": 3.79}}, "run_times": ["r²SCAN+rVV10 relaxation, perturbation theory with a field and Allen–Feldman sums in our DFT code (99 atoms): 340 s on 16 vCPUs (AMD EPYC)."]}